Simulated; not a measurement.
{"formula": "ZrFe2GeC", "space_group": "Cmcm", "property": "plasma frequency and Fermi velocity", "method": {"name": "r²SCAN", "program": "The DFT code and BoltzTraP2 26.3.1", "known_error": "In our tests on 28 metals, its plasma frequencies missed the measured ones by 13% in the median and were mostly too high, most of all in the magnets Fe and FeSn, at 1.7 and 2.6 times the measured."}, "notes": ["BoltzTraP2 interpolated the bands from 940 irreducible k-points. The sums over the Fermi surface are at 300 K, without spin–orbit coupling. The plasma frequency is Drude's, unscreened. All electrons are taken to have one mean free path λ, which isn't calculated. Correlations that make electrons heavier are left out.", "These are the figures of the magnetic order that is given, and can change much with that order.", "The remaining notes are on the crystal's structure and ground state.", "r²SCAN puts the magnetic metals Cr, Fe and Co too low in energy beside many of their compounds, so one that has been made can seem unstable, most of all where that element is among its competing phases.", "r²SCAN can give a metal moments that are too large, or that the real one lacks, and can choose the wrong order."], "values": {"plasma_frequency_eV": 1.99, "rms_fermi_velocity_1e5_m_per_s": 2.68, "resistivity_times_mean_free_path_1e-16_ohm_m2": 35.0, "lowest_plasma_frequency_eV": 1.87, "highest_plasma_frequency_eV": 2.11, "resistivity_times_mean_free_path_along_best_axis_1e-16_ohm_m2": 30.3, "resistivity_times_mean_free_path_along_worst_axis_1e-16_ohm_m2": 37.9}, "structure": {"cell": {"a": 3.44, "b": 10.885, "c": 7.023}, "sites": [["Zr", "4c", 0, 0.4656, 0.25], ["Fe", "8f", 0, 0.1617, 0.0527], ["Ge", "4c", 0, 0.7408, 0.25], ["C", "4a", 0, 0, 0]], "relaxed_in": "r²SCAN", "starting_structure": "a calculated one from the Alexandria database"}, "ground_state": {"method": "r²SCAN", "program": "dft", "energy_above_hull_meV_per_atom": 131, "magnetic_order": "antiferromagnetic"}, "notes_on_the_results": {"notes": ["The plasma frequency is 2.11 eV along c, 1.98 along b and 1.87 along a, with a root mean square of 1.99. On their own k-mesh, these sums have 0.28 states per eV and atom at the Fermi level.", "The resistivity times λ is 30.3 × 10⁻¹⁶ Ω m² along c, 37.8 along b and 37.9 along a, with a harmonic mean of 35.0."]}, "run_times": {"this_property": ["r²SCAN single point with band energies, 9 runs (20 atoms, 336 k-points, spin-polarised): from 39 s (bands at 66 k-points) to 1.9 min (bands at 320 k-points) on 16 vCPUs (AMD EPYC), summing to 11 min.", "BoltzTraP2, band interpolation and Boltzmann transport, 4 runs (20 atoms, 16 bands): from 3 s (150 irreducible k-points) to 8 s (940 irreducible k-points) on 4 vCPUs (AMD EPYC), summing to 22 s.", "Together these used 2.9 vCPU-hours."]}}